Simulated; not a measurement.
{"material": "amorphous Al₄₅Si₄₃P₁₂ oxide", "nominal_atomic_percent": {"Al": 15.87, "O": 64.73, "P": 4.23, "Si": 15.17}, "how_its_cells_were_made": "The learned potential PET-MAD-S 1.6 cooled 6 melts of about 99 atoms (starting temperature 3900 to 4200 K) at 85 to 93 K/ps, with its pressure corrected to DFT's, to 45% of their starting temperature, and then to 300 K in a few ps. VASP, in r²SCAN+rVV10 without spin, then relaxed each glass's atoms and volume at 0 K. Springs kept the hot anions from pairing. So fast a quench leaves more disorder than a real glass has, and the composition may really crystallise or unmix.", "cell": "Number 1 of 6. One cell's values scatter about the glass's.", "atoms_in_the_cell": {"Al": 16, "O": 64, "P": 4, "Si": 15}, "structure": {"method": "A learned potential's quench, last relaxed in r²SCAN+rVV10 by our DFT code.", "cubic_cell_side_angstrom": 10.779, "positions_angstrom": {"Al": [[4.25, 1.49, 5.34], [4.62, 4.61, 5.13], [4.93, 0.85, 8.73], [10.61, 3.1, 3.46], [2.62, 10.12, 6.72], [3.18, 2.63, 7.65], [2.0, 0.7, 3.56], [8.91, 2.93, 5.91], [6.33, 6.32, 6.3], [4.89, 7.9, 1.89], [2.29, 3.63, 2.3], [4.57, 8.24, 4.93], [9.16, 9.18, 0.81], [5.93, 10.69, 0.28], [2.7, 8.15, 9.37], [1.02, 10.13, 9.78]], "O": [[1.45, 2.86, 7.4], [9.96, 4.42, 6.95], [4.22, 7.73, 8.8], [8.91, 7.55, 1.28], [9.33, 1.33, 6.42], [2.4, 9.32, 0.0], [10.74, 2.93, 5.22], [9.0, 4.26, 10.62], [8.84, 6.06, 8.67], [6.3, 7.8, 7.18], [4.89, 6.54, 5.19], [8.72, 3.5, 4.19], [7.19, 6.09, 0.04], [6.91, 4.27, 9.0], [0.8, 4.65, 3.17], [10.12, 9.65, 7.1], [2.9, 3.01, 9.41], [5.07, 2.57, 8.13], [5.48, 4.86, 6.88], [1.5, 9.02, 5.84], [10.35, 9.6, 10.45], [7.37, 3.06, 6.72], [10.01, 8.76, 4.62], [4.86, 1.95, 3.69], [1.87, 9.38, 8.37], [3.64, 8.17, 3.26], [0.98, 9.01, 2.86], [4.21, 0.52, 10.47], [5.9, 0.77, 1.78], [2.57, 4.81, 1.0], [7.98, 5.3, 2.46], [0.28, 0.25, 3.96], [2.83, 0.03, 2.15], [1.78, 7.04, 1.68], [6.17, 4.46, 4.33], [4.83, 9.39, 0.99], [1.67, 6.89, 4.28], [1.55, 4.96, 5.84], [2.39, 2.41, 0.98], [3.82, 3.11, 5.93], [3.24, 4.69, 3.78], [7.72, 10.14, 0.19], [10.05, 2.77, 1.84], [0.52, 3.23, 10.31], [2.11, 6.62, 10.06], [6.51, 1.16, 9.86], [7.13, 0.83, 3.93], [4.07, 8.99, 6.5], [3.4, 0.81, 7.59], [6.9, 2.87, 2.46], [9.14, 1.65, 10.41], [5.81, 9.31, 4.37], [5.61, 0.65, 6.0], [6.44, 7.38, 2.24], [10.41, 7.07, 6.67], [7.83, 10.02, 5.93], [8.03, 5.99, 6.11], [9.45, 9.9, 2.44], [1.46, 1.0, 9.94], [2.89, 0.38, 5.07], [4.08, 6.77, 0.84], [1.63, 2.37, 3.36], [8.35, 10.78, 8.45], [5.51, 9.98, 8.57]], "P": [[1.86, 2.43, 10.34], [6.17, 1.61, 2.97], [10.5, 9.7, 3.49], [2.66, 6.26, 0.65]], "Si": [[0.64, 3.76, 6.42], [6.25, 3.63, 7.68], [8.05, 0.61, 9.86], [7.99, 5.18, 9.76], [5.1, 8.63, 7.82], [9.28, 5.97, 7.1], [7.43, 4.14, 3.41], [6.57, 10.53, 5.1], [2.04, 7.82, 3.05], [7.65, 6.6, 1.52], [8.9, 10.7, 6.95], [3.44, 10.34, 0.76], [1.79, 5.29, 4.29], [9.84, 2.96, 0.28], [0.0, 8.57, 6.12]]}}, "density": {"method": "The volume that VASP's r²SCAN+rVV10 gave after the learned potential's quench.", "known_error": "It was 4% from the measured density (root mean square) in 45 oxide glasses and dense films.", "g_per_cm3": 2.65}, "thermal_conductivity": {"method": "Calculated by the harmonic theory of Allen and Feldman, in r²SCAN+rVV10 without spin, by our plane-wave PAW DFT code. That relaxed the cell's atoms again at its volume, to 0.003 eV/Å, and found its force constants by perturbation theory, at 500 eV and Γ. They were interpolated to 4×4×4 wavevectors, with the long-ranged forces of the Born charges. A mode's diffusivity sums its couplings to the others by the heat flux, and we gave that sum's delta function a Gaussian's standard deviation of 1.5 meV, which is four spacings of the lower half of the modes. The modes have Bose–Einstein statistics, and the structure is frozen at every temperature. Anharmonicity, the long free paths of sound waves, any electrons' heat and a film's interfaces are left out.", "known_error": "It usually reads low, and it failed its check on films. For about 55 bulk oxide glasses at room temperature, it gave a median 0.8 of the measured value, and 0.65 to 1.1 for eight in ten. About a quarter of those were measured as diffusivities, which we multiplied by our own heat capacities. For 19 oxide and nitride films the median was 0.8 too, but that range was 0.5 to 1.6, and it predicted the changes between one laboratory's films no better than assuming none. In–Zn and In–Ga–Zn oxides read 0.45 to 0.75, and no oxide of Hf or Zr could be checked. Other temperatures are nearly unchecked, and the cold values can be much lower still, as Si₃N₄'s was at 100 K.", "at_300_k_w_per_m_k": 1.01, "along_x_y_and_z_at_300_k_w_per_m_k": [0.919, 1.02, 1.08], "by_temperature_w_per_m_k": {"100 K": 0.446, "150 K": 0.656, "200 K": 0.81, "250 K": 0.922, "300 K": 1.01, "400 K": 1.12, "500 K": 1.18, "600 K": 1.23}}, "dielectric_response": {"method": "Perturbation theory in r²SCAN+rVV10 by our DFT code, on a shifted 2×2×2 mesh, with the ions' part from the harmonic modes at Γ. One soft mode can dominate that part in a cell.", "known_error": "These weren't themselves checked against measurements. In 356 oxide cells both constants were a median 2% above those of a method in VASP, whose static constant erred by about 25% against measured oxides. That one was 1.6 to 1.8 times too high for five of nine films with much La or Zr, and only 0.4 to 0.6 of the four highest measured constants, those of Nb₂O₅, SrTa₂O₆, LaLuO₃ and a bismuth borate.", "electronic_dielectric_constant": 2.43, "static_dielectric_constant": 5.47, "mean_born_charges_e": {"Al": 2.79, "O": -1.67, "P": 3.54, "Si": 3.22}}, "run_times": ["r²SCAN+rVV10 relaxation, perturbation theory with a field and Allen–Feldman sums in our DFT code (99 atoms): 333 s on 16 vCPUs (AMD EPYC)."]}